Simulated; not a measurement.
{"series": "Films of Mo(110) between two crystals of Ru(0001)", "what_changes": "the film's thickness", "about": "These values are gathered from the members' own records, and the series may have further members that aren't given here. A pair of members is compared in the methods that have both. The methods disagree on it if two put it in opposite orders, each by more than any stated margin, and it's otherwise too close to tell if one is within that margin. Signs are counted likewise. A percentage is null where the mean size is within the margin. Agreement between methods doesn't show that they're right.", "quantities": [{"quantity": "the specific resistance at 300 K, in fΩ m²", "methods_and_checks": ["Landauer transmission at zero bias between perfect leads, by plane-wave DFT, with every method on one structure. The value is 1/G − (1/G₁ + 1/G₂)/2, where G₁ and G₂ are the ballistic conductances of the two leads alone. This method missed its lab check. On sharp joins of 27 pairs of elemental metals, the main method differed from the resistances measured in cold, mostly sputtered multilayers by a factor of 1.8 on average, with 16 too high, and several off by over threefold. A magnet counted by a quarter of the sum of its two spins' resistances. Without the 4 pairs that mix most in those samples the mean factor was 1.6. Where two pairs' measurements differ by over 75%, it ordered them rightly 83% of the time. Through a layer of h-BN it was many orders of magnitude under the one measurement, whose transferred sheet may not have been in clean contact. We found no usable measurement for a conducting liner, a residue or a compound's join."], "members": [{"member": "1 atomic plane of Mo(110)", "note": "15:14:15 cells of Ru:Mo:Ru, with their closest rows 11° apart and strains of up to 1.8%. The Mo is partly rebuilt, with its atoms 0.9 Å from its crystal's sites on average, and up to 1.3 Å.", "r²SCAN": 0.469, "PBEsol": 0.458, "LAK": 0.481}, {"member": "2 atomic planes of Mo(110)", "note": "15:14:15 cells of Ru:Mo:Ru, with their closest rows 11° apart and strains of up to 1.8%.", "r²SCAN": 0.997, "PBEsol": 0.96, "LAK": 1.05}, {"member": "4 atomic planes of Mo(110)", "note": "15:14:15 cells of Ru:Mo:Ru, with their closest rows 11° apart and strains of up to 1.8%.", "r²SCAN": 1.39, "PBEsol": 1.33, "LAK": 1.47}, {"member": "7 atomic planes of Mo(110)", "note": "15:14:15 cells of Ru:Mo:Ru, with their closest rows 11° apart and strains of up to 1.8%.", "r²SCAN": 1.49, "PBEsol": 1.44, "LAK": 1.6}], "agreement": {"margin": 0.02, "all methods": {"on_each_member's_sign": {"agree": 4, "disagree": 0}, "on_each_pair's_order": {"agree": 6, "disagree": 0}}, "PBEsol against r²SCAN": {"on_each_member's_sign": {"agree": 4, "disagree": 0}, "on_each_pair's_order": {"agree": 6, "disagree": 0}, "mean_difference": -0.0395, "mean_absolute_difference_as_percent_of_the_mean_size": 3.6, "mean_absolute_difference_in_changes_between_members_as_percent_of_their_mean_size": 4.6}, "LAK against r²SCAN": {"on_each_member's_sign": {"agree": 4, "disagree": 0}, "on_each_pair's_order": {"agree": 6, "disagree": 0}, "mean_difference": 0.0638, "mean_absolute_difference_as_percent_of_the_mean_size": 5.9, "mean_absolute_difference_in_changes_between_members_as_percent_of_their_mean_size": 9.3}}}, {"quantity": "the work of adhesion (the least, where several interfaces were parted), in J/m²", "methods_and_checks": ["Plane-wave DFT, at 0 K, with the other methods as single points. Works of adhesion missed our lab check, on 12 similar pairs, nearly all with Cu. Clean cells at 0 K differed from the measurements, most of which were made hot, by 99% of their size on average (10 too high)."], "members": [{"member": "1 atomic plane of Mo(110)", "note": "15:14:15 cells of Ru:Mo:Ru, with their closest rows 11° apart and strains of up to 1.8%. The Mo is partly rebuilt, with its atoms 0.9 Å from its crystal's sites on average, and up to 1.3 Å.", "r²SCAN": 5.58, "PBEsol": 5.9, "RPBE": 4.82}, {"member": "2 atomic planes of Mo(110)", "note": "15:14:15 cells of Ru:Mo:Ru, with their closest rows 11° apart and strains of up to 1.8%.", "r²SCAN": 4.95, "PBEsol": 5.22, "RPBE": 4.21}, {"member": "4 atomic planes of Mo(110)", "note": "15:14:15 cells of Ru:Mo:Ru, with their closest rows 11° apart and strains of up to 1.8%.", "r²SCAN": 4.97, "PBEsol": 5.25, "RPBE": 4.24}, {"member": "7 atomic planes of Mo(110)", "note": "15:14:15 cells of Ru:Mo:Ru, with their closest rows 11° apart and strains of up to 1.8%.", "r²SCAN": 4.98, "PBEsol": 5.26, "RPBE": 4.25}], "agreement": {"margin": 0.05, "all methods": {"on_each_member's_sign": {"agree": 4, "disagree": 0}, "on_each_pair's_order": {"agree": 3, "disagree": 0, "too_close_to_tell": 3}}, "PBEsol against r²SCAN": {"on_each_member's_sign": {"agree": 4, "disagree": 0}, "on_each_pair's_order": {"agree": 3, "disagree": 0, "too_close_to_tell": 3}, "mean_difference": 0.287, "mean_absolute_difference_as_percent_of_the_mean_size": 5.6, "mean_absolute_difference_in_changes_between_members_as_percent_of_their_mean_size": 7.9}, "RPBE against r²SCAN": {"on_each_member's_sign": {"agree": 4, "disagree": 0}, "on_each_pair's_order": {"agree": 3, "disagree": 0, "too_close_to_tell": 3}, "mean_difference": -0.74, "mean_absolute_difference_as_percent_of_the_mean_size": 14.5, "mean_absolute_difference_in_changes_between_members_as_percent_of_their_mean_size": 5.3}}}]}